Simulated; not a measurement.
{"formula": "LiCa7Ge3H3", "space_group": "Pnma", "property": "relaxed structure and formation energy", "method": {"name": "r²SCAN", "program": "dft", "known_error": "On compounds other than oxides and halides in our tests, it missed measured formation enthalpies by 0.06 eV per atom and volumes by 1.6% on average. Its competing phases and elements may have used any of our builds. Put on one zero, their energies agreed within 0.13 meV per atom in nine of ten, but about one magnetic run in fifty ended in another state."}, "notes": ["A learned potential took the relaxation's first steps, and DFT finished it. No distortion of lower symmetry was looked for, except any that an order of spins or orbitals brings, so the crystal may be unstable against one.", "The hull is built from a list of measured and predicted phases of these elements, in the same method. Most of those were relaxed by a learned potential and then loosely by DFT, which in a few left the potential's cell as it was.", "The formation energy leaves out zero-point energy, which matters with so much hydrogen.", "A label such as Ca1 counts that element's sites, in the structure's order.", "The formation energy is relative to bcc Li, fcc Ca, diamond Ge and H₂ molecules.", "Our list of phases has no other structure of this formula, so none was compared."], "values": {"formation_energy_eV_per_atom": -0.682, "energy_above_hull_meV_per_atom": 0, "cohesive_energy_eV_per_atom": 3.17, "band_gap_eV": 1.0, "gap_is_direct": true, "least_direct_gap_eV": 1.0, "density_g_per_cm3": 2.87, "volume_Å3_per_atom": 20.99, "magnetic_order": "none", "dimensions_of_bonding": 3, "is_polar": false, "nearest_neighbours_Å": {"Li–H": 2.09, "Ca–H": 2.46, "Li–Ge": 2.79, "Ca–Ge": 2.92}, "neighbours": {"Li": "2 H at 2.09 and 2.18 Å (178° apart) and 2 Ge at 2.79 and 2.98 Å (Ge–Li–Ge 180°)", "Ca1": "4 H at 2.46 to 2.51 Å and 3 Ge (2 at 3.09 and 1 at 3.33 Å) [CaH₄, flat, with angles of 67 to 158°]", "Ca2": "2 H at 2.61 Å (65° apart), 4 Ge at 2.95 to 3.54 Å, 1 Li at 3.27 Å and 5 Ca at 3.52 to 3.68 Å", "Ca3": "2 H at 2.60 Å (63° apart), 4 Ge at 2.93 to 3.54 Å, 2 Li at 3.19 Å and 3 Ca (1 at 3.40, 1 at 3.48 and 1 at 3.52 Å)", "Ca4": "2 H at 2.51 and 2.57 Å (65° apart), 4 Ge (3 at 2.92 to 3.06 and 1 at 3.67 Å), 1 Li at 3.22 Å and 6 Ca at 3.40 to 3.70 Å", "Ge1": "2 Li at 2.79 and 2.98 Å and 7 Ca (6 at 2.92 to 2.95 and 1 at 3.33 Å)", "Ge2": "10 Ca at 3.04 to 3.67 Å", "H1 and H3": "1 Li at 2.09 to 2.18 Å and 5 Ca at 2.46 to 2.61 Å [HLiCa₅ octahedron, angles 83 to 96°]", "H2": "6 Ca at 2.49 to 2.61 Å [HCa₆ octahedron, angles 87 to 95°]"}, "lowest_mixture_of_other_formulas": [{"formula": "Ca2Ge", "space_group": "Pnma", "share_of_atoms": 0.536, "formation_energy_eV_per_atom": -0.723, "structure_is_from": "the Materials Project"}, {"formula": "CaH2", "space_group": "Pnma", "share_of_atoms": 0.321, "formation_energy_eV_per_atom": -0.673, "structure_is_from": "the Materials Project"}, {"formula": "Li2CaGe", "space_group": "Pmmn", "share_of_atoms": 0.143, "formation_energy_eV_per_atom": -0.516, "structure_is_from": "OQMD"}], "energy_above_that_mixture_meV_per_atom": -4}, "structure": {"cell": {"a": 9.822, "b": 13.714, "c": 8.727}, "sites": [["Li", "4c", 0.135, 0.25, 0.2443], ["Ca", "4c", 0.3838, 0.25, 0.8047], ["Ca", "8d", 0.0892, 0.1101, 0.945], ["Ca", "8d", 0.1135, 0.6105, 0.6698], ["Ca", "8d", 0.1847, 0.119, 0.5457], ["Ge", "4c", 0.3929, 0.25, 0.4235], ["Ge", "8d", 0.1317, 0.5251, 0.2875], ["H", "4c", 0.0234, 0.25, 0.4597], ["H", "4c", 0.1334, 0.25, 0.748], ["H", "4c", 0.2479, 0.25, 0.0408]], "relaxed_in": "r²SCAN", "before_relaxation": {"source": "a calculated one from the Materials Project", "space_group": "Pnma", "cell": {"a": 9.859, "b": 13.732, "c": 8.741}, "sites": [["Li", "4c", 0.1354, 0.25, 0.2448], ["Ca", "4c", 0.3844, 0.25, 0.8044], ["Ca", "8d", 0.09, 0.1095, 0.9449], ["Ca", "8d", 0.1127, 0.6104, 0.6705], ["Ca", "8d", 0.1858, 0.1191, 0.5456], ["Ge", "4c", 0.3941, 0.25, 0.4241], ["Ge", "8d", 0.1318, 0.525, 0.2886], ["H", "4c", 0.0301, 0.25, 0.4553], ["H", "4c", 0.1287, 0.25, 0.7488], ["H", "4c", 0.2455, 0.25, 0.0348]]}}, "notes_on_the_results": {"notes": ["Through its 4 H, Ca1 shares edges with 6 Ca, and corners with 6 Ca (Ca–H–Ca 87 to 179°). Through their 2 H, Ca2 and Ca4 each share edges with 2 Ca, and corners with 5 Ca (Ca–H–Ca 85 to 177°). Through its 2 H, Ca3 shares edges with 2 Ca, and corners with 4 Ca (Ca–H–Ca 85 to 172°). That count leaves out Li and Ge.", "The relaxed crystal is itself among the listed phases, one from the Materials Project, and the Materials Project or the COD lists a sample in its space group.", "No moments survive from a start with parallel spins.", "The band gap is direct, at Γ. The valence bands are as high at the zone-boundary point k = (0.5, 0, 0.5), to within 0.01 eV. Here k is in the reciprocal axes of the conventional cell.", "At its size, the gap in r²SCAN is typically 20 to 40% too narrow, by our tests, and can be under half the real one."]}, "run_times": {"relaxation_and_ground_state": ["The learned potential PET-MAD, first guess at the structure, which DFT may not use (56 atoms): 16 s on 4 vCPUs (AMD EPYC).", "r²SCAN single point, 2 runs (56 atoms): 17 s (8 k-points, spin-polarised) and 28 s (36 k-points) on 16 vCPUs.", "r²SCAN relaxation (56 atoms, 24 k-points, 5 steps): 67 s on 16 vCPUs (Intel Xeon).", "r²SCAN single point with band energies, 2 runs (56 atoms, 8 k-points): 24 s (bands at 28 k-points) and 37 s (bands at 15 k-points) on 16 vCPUs.", "Together these used 47 vCPU-minutes."]}}